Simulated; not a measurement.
{"formula": "La2Cu2Ge3", "space_group": "Cmcm", "property": "Bader charges", "method": {"name": "r²SCAN, with Bader's analysis of the density", "program": "our DFT code", "known_error": "In our tests on over 100 crystals, our DFT code's and VASP's mean charges of an element differed by 0.01 e in the median, and by about 0.3 e at most, in perchlorates, where our DFT code's match a calculation with all the electrons."}, "notes": ["A Bader charge is not an oxidation state: in a salt it's usually smaller, and in an alloy it also counts how the atoms share the space.", "Our own script averages the atoms' charges, and gives any maximum of the density on a bond between two like atoms of a non-metal or metalloid to those atoms.", "Electrons between the atoms, as in an electride, count as an atom's unless the density has a maximum there."], "values": {"mean_charges_e": {"La": 1.44, "Cu": -0.16, "Ge": -0.85}, "mean_basin_volumes_Å3": {"La": 22.0, "Cu": 15.4, "Ge": 22.8}}, "structure": {"cell": {"a": 4.485, "b": 18.624, "c": 6.861}, "sites": [["La", "4c", 0, 0.0517, 0.25], ["La", "4c", 0, 0.8373, 0.25], ["Cu", "8f", 0, 0.3143, 0.5694], ["Ge", "4c", 0, 0.2221, 0.25], ["Ge", "8f", 0, 0.4375, 0.0676]], "relaxed_in": "r²SCAN", "starting_structure": "a calculated one from the Alexandria database"}, "ground_state": {"method": "r²SCAN", "program": "our DFT code", "energy_above_hull_meV_per_atom": 59, "magnetic_order": "none"}, "run_times": {"this_property": ["Our DFT code, r²SCAN single point with Bader charges (14 atoms, 360 k-points): 23 s on 16 vCPUs (Intel Xeon)."]}}